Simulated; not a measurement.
{"formula": "MgTcF6", "space_group": "P-31c", "property": "magnetocrystalline anisotropy and orbital moments", "method": {"name": "r²SCAN with spin–orbit coupling, in the projected form, by second variation, without the spins' canting", "program": "dft", "known_error": "On insulators with first-row d³ or high-spin d⁵ ions in our tests, it missed the measured anisotropy by up to 0.35 meV per magnetic atom. On eight of those in the DFT code, second variation missed by up to 0.13 meV, which was half of that crystal's measured value, and gave the wrong sign for one with a tiny anisotropy. r²SCAN has no unique form for spins that can tilt. On 60 random magnets with small cells, in the DFT code but with older PAW data and coarser k-meshes, the spin–orbit part in its multicollinear form, which we trust less, differed from the projected form's by a median of 21%, and had the other sign for 6."}, "notes": ["These values belong to the calculated collinear order, which may well not be the real one, and another order would have others.", "In the calculated order, spins are opposed in all of the Tc–Tc pairs at 4.65 Å and in none at 4.97 Å. The real crystal's pattern can be another.", "With 4d and 5d ions we have set three insulators against measurements, whose sizes are uncertain by a factor of two or three. For SrRu₂O₆ and NaOsO₃ r²SCAN gave the measured easy axis, but a smaller size, by up to about five times, or fifteen with canting left out. For (NH₄)₂ReF₆, with rubidium standing in for its ammonium, it gave about twice the size that a powder's susceptibility suggests, and the other sign.", "The anisotropy is for 0 K, and includes the dipolar energy. We haven't tested the orbital moments against measurements.", "The remaining notes are on the crystal's structure and ground state.", "r²SCAN can choose the wrong magnetic order, or give one to a crystal that really has none."], "caution": "Some of these results are doubtful; see the notes after them.", "structure": {"cell": {"a": 4.969, "c": 9.29}, "sites": [["Mg", "2c", "1/3", "2/3", 0.25], ["Tc", "2b", 0, 0, 0], ["F", "12i", 0.0294, 0.3307, 0.1222]], "relaxed_in": "r²SCAN", "starting_structure": "a calculated one from the Alexandria database"}, "values": {"anisotropy_constant_MJ_per_m3": -0.52, "anisotropy_energy_meV_per_magnetic_atom": -0.32, "easy_plane_at_right_angles_to": "c", "direction_is_clear_of_the_known_error": false, "orbital_moments_μB": {"spins along c": {"Tc": -0.054, "F": 0.003}, "spins along [1 −1 0]": {"Tc": -0.056, "F": 0.003}}}, "ground_state": {"method": "r²SCAN", "program": "dft", "energy_above_hull_meV_per_atom": 10, "magnetic_order": "antiferromagnetic"}, "notes_on_the_results": {"notes": ["Spin–orbit coupling is added to the collinear state by second variation. In r²SCAN the spin moments within atomic spheres are Tc ±1.75, F ±0.07 μB. Without spin–orbit coupling, and on a rough k-mesh, the gap is about 2.9 eV.", "The spins come out lying in the plane at right angles to c. Along c they cost 0.321 meV per magnetic atom more, so K = −0.52 MJ/m³. In our tests on insulators semilocal functionals have missed by as much as this K, so which direction is easiest is in some doubt.", "In meV per magnetic atom, the energy along [1 −1 0] less that along c is made of −0.288 from spin–orbit coupling in second variation and −0.034 from the dipolar fields between the atoms (without a sample's shape). Half the change in each element's spin–orbit energy is Mg +0.000, Tc −0.285, F −0.007. That splits what two elements cause together equally between them, and would add up to the first part if second order were exact.", "Orbital moments are means over a site's atoms, projected on orthogonalised (Löwdin) atomic orbitals, in second variation, and positive where parallel to the atom's spin.", "The dipolar part is summed over the spin density of the run without spin–orbit coupling. It leaves out each atom's field on itself, taking an atom to be all the points that lie nearest to it. With touching spheres as the atoms, it would be −0.035 meV per magnetic atom, in place of −0.034.", "In its projected form, r²SCAN sees the spin density only along the direction that is being tested, so a tilt of the spins away from that direction has no exchange field. Symmetry lets the spins cant when they lie along some of these directions. The projected form leaves out the energy of that canting, which can exceed the whole anisotropy, and reverse its sign. Second variation in the multicollinear form, which includes canting but can also give an ion a false anisotropy, above all one of spin ½, would make the whole energy along [1 −1 0] less that along c −0.311 meV per magnetic atom, in place of −0.321.", "The finest k-mesh has 600 points, with a smearing of 0.05 eV. The directions are compared by their free energies at that smearing. The PAW data and the cutoff, of 627 eV, are the defaults of the DFT code.", "The remaining notes are on the crystal's structure and ground state.", "The crystal lies 10 meV per atom above another structure of this formula, one built by analogy with a form of MgMnF₆, in space group R-3.", "Without a U, the gap in r²SCAN of a compound with moments on an open d shell can be several times too narrow."]}, "run_times": {"this_property": ["r²SCAN single point (16 atoms, 75 k-points, spin-polarised): 29 s on 4 vCPUs (Intel Xeon).", "NumPy and SciPy, dipolar sum over the spin density: 23 s on 4 vCPUs (Intel Xeon).", "r²SCAN single point with force-theorem magnetic anisotropy, continued from the converged state, 2 runs (16 atoms, 75 k-points, 600-point k-mesh for the non-self-consistent bands, spin-polarised): 4.3 to 4.8 min each on 4 vCPUs (Intel Xeon).", "Together these used 40 vCPU-minutes."]}}